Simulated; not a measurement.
{"formula": "MoRu3", "space_group": "P-6m2", "property": "shifts of the vibrations at Γ with pressure", "method": {"name": "harmonic modes at Γ, from force constants by perturbation theory in r²SCAN, in cells with 2% less and more volume, with the shape and atoms relaxed", "program": "The DFT code, with our own scripts for the modes and their slopes", "known_error": "In our only test on a metal, Sb, the slope was nearly twice the measured one, while in 14 insulators without moments, half of 62 measured slopes, all under 10 cm⁻¹ per GPa, were met within 0.4."}, "notes": ["A Grüneisen parameter is −d ln ν/d ln V, and a slope is that times the frequency over the bulk modulus, both at zero pressure and 0 K.", "In our tests, two codes' Grüneisen parameters differed by up to 0.15 for lines above 170 cm⁻¹, and mostly by up to 0.4 for those from 90 to 150, and none under 90 was compared. For a line near 90 cm⁻¹ that pressure softens fast, they were −5.9 and −4.4.", "The k-points can move a metal's low modes far: in our tests a denser mesh raised one by half in one metal, and made a large imaginary one real in another."], "caution": "Some of these results are doubtful; see the notes after them.", "values": {"highest_mode_slope_cm-1_per_GPa": 1.4, "highest_mode_gruneisen_parameter": 1.97, "least_gruneisen_parameter_of_modes_from_50_cm-1": 1.34, "modes": [{"frequency_cm-1": 99, "symmetry": "E″", "allowed_in": "Raman", "gruneisen_parameter": 1.8, "slope_cm-1_per_GPa": 0.6, "kinetic_energy_and_motion": "Ru 100%"}, {"frequency_cm-1": 106, "symmetry": "E′", "allowed_in": "Raman and infrared", "gruneisen_parameter": 2.0, "slope_cm-1_per_GPa": 0.7, "kinetic_energy_and_motion": "Mo 74%, Ru 26%"}, {"frequency_cm-1": 178, "symmetry": "E′", "allowed_in": "Raman and infrared", "gruneisen_parameter": 1.34, "slope_cm-1_per_GPa": 0.8, "kinetic_energy_and_motion": "Ru 98%"}, {"frequency_cm-1": 191, "symmetry": "A2″", "allowed_in": "infrared", "gruneisen_parameter": 4.05, "slope_cm-1_per_GPa": 2.5, "kinetic_energy_and_motion": "Ru 67%, Mo 33%"}, {"frequency_cm-1": 194, "symmetry": "A1′", "allowed_in": "Raman", "gruneisen_parameter": 2.42, "slope_cm-1_per_GPa": 1.5, "kinetic_energy_and_motion": "Ru 100%"}, {"frequency_cm-1": 228, "symmetry": "A2″", "allowed_in": "infrared", "gruneisen_parameter": 1.97, "slope_cm-1_per_GPa": 1.4, "kinetic_energy_and_motion": "Ru 57%, Mo 43%"}], "bulk_modulus_GPa": 314, "percent_change_of_axes_for_1_percent_of_volume": {"a": 0.35, "c": 0.3}}, "structure": {"cell": {"a": 2.729, "c": 8.698}, "sites": [["Mo", "1a", 0, 0, 0], ["Ru", "1b", 0, 0, 0.5], ["Ru", "2h", "1/3", "2/3", 0.2559]], "relaxed_in": "r²SCAN", "starting_structure": "an ordered model of a disordered alloy, made by putting other elements into a structure from the Materials Project or the Crystallography Open Database and relaxing it with the learned potential PET-OMat"}, "ground_state": {"method": "r²SCAN", "program": "dft", "energy_above_hull_meV_per_atom": 108, "magnetic_order": "none"}, "notes_on_the_results": {"notes": ["If it's really a metal, free electrons largely hide the infrared lines.", "A separate calculation of its harmonic spectrum, by frozen waves, found no imaginary mode at its own wavevectors.", "The remaining notes are on the crystal's structure and ground state.", "The crystal lies 108 meV per atom above another structure of this formula, one from the Materials Project in space group P6_3/mmc."]}, "run_times": {"this_property": ["r²SCAN relaxation in a fixed cell, 5 runs (4 atoms, 4,608 k-points): from 8 s (1 step) to 13 s (3 steps) on 16 vCPUs (AMD EPYC), summing to 52 s.", "r²SCAN DFPT Γ-point phonons with their ground state, 3 runs (4 atoms, 4,608 k-points): 4.6 to 6.1 min each on 16 vCPUs, summing to 15 min.", "Together these used 4.3 vCPU-hours."]}}